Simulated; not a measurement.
{"formula": "CaLaMo2O8", "space_group": "I-4", "property": "relaxed structure and formation energy", "method": {"name": "r²SCAN+U (U = 2.7 eV on Mo)", "program": "dft", "known_error": "On oxides and halides with a U in our tests, it missed measured formation enthalpies by 0.03 eV per atom and volumes by 1% on average. Its competing phases and elements may have used any of our builds. Put on one zero, their energies agreed within 0.13 meV per atom in nine of ten, but about one magnetic run in fifty ended in another state."}, "notes": ["A learned potential took the relaxation's first steps, and DFT finished it. No distortion of lower symmetry was looked for, except any that an order of spins or orbitals brings, so the crystal may be unstable against one.", "The hull is built from a list of measured and predicted phases of these elements, in the same method. Most of those were relaxed by a learned potential and then loosely by DFT, which in a few left the potential's cell as it was.", "The energies of the metals with a U, and of O₂, F₂ and Cl₂, each have a shift that is fitted to measured formation enthalpies.", "A label such as Mo1 counts that element's sites, in the structure's order.", "The formation energy is relative to fcc Ca, double hcp La, Mo's fitted energy and O₂'s fitted energy.", "Our list of phases has no other structure of this formula, so none was compared.", "Its gap is called direct or indirect in the zone of the magnetic cell, which is twice as large as the crystal's primitive cell and folds its bands.", "The gap in r²SCAN+U may be too narrow, but a U on Mo or W can also open a gap in a crystal that is really a metal.", "r²SCAN+U can choose the wrong magnetic order, or give one to a crystal that really has none.", "A U can give moments to a compound with one d electron that really has none, as it does the metal SrVO₃, and VO₂, whose ions really pair."], "caution": "Some of these results are doubtful; see the notes after them.", "structure": {"cell": {"a": 5.324, "c": 11.545}, "sites": [["Ca", "2a", 0, 0, 0], ["La", "2c", 0, 0.5, 0.25], ["Mo", "2b", 0, 0, 0.5], ["Mo", "2d", 0, 0.5, 0.75], ["O", "8g", 0.159, 0.2338, 0.4182], ["O", "8g", 0.1558, 0.7547, 0.8316]], "relaxed_in": "r²SCAN+U (U = 2.7 eV on Mo)", "before_relaxation": {"source": "a calculated one from the Alexandria database", "space_group": "I-4", "cell": {"a": 5.377, "c": 11.721}, "sites": [["Ca", "2a", 0, 0, 0], ["La", "2c", 0, 0.5, 0.25], ["Mo", "2b", 0, 0, 0.5], ["Mo", "2d", 0, 0.5, 0.75], ["O", "8g", 0.1583, 0.2365, 0.4179], ["O", "8g", 0.1582, 0.7569, 0.8315]]}}, "values": {"formation_energy_eV_per_atom": -2.739, "energy_above_hull_meV_per_atom": 30, "band_gap_eV": 1.02, "gap_is_direct": false, "least_direct_gap_eV": 1.05, "density_g_per_cm3": 5.06, "volume_Å3_per_atom": 13.63, "magnetic_order": "antiferromagnetic", "kind_of_order_is_decided_in_this_method": true, "net_moment_μB_per_formula_unit": 0.0, "dimensions_of_bonding": 3, "is_polar": false, "nearest_neighbours_Å": {"Mo–O": 1.78, "La–O": 2.44, "Ca–O": 2.48}, "neighbours": {"Ca": "8 O (4 at 2.48 and 4 at 2.49 Å) [CaO₈ triangular dodecahedron]", "La": "8 O (4 at 2.44 and 4 at 2.55 Å) [LaO₈ triangular dodecahedron]", "Mo1": "4 O at 1.78 Å [MoO₄ tetrahedron, angles 106 to 116°]", "Mo2": "4 O at 1.85 Å [MoO₄ tetrahedron, angles 105 to 119°]", "O1": "1 Mo at 1.78 Å, 1 Ca at 2.49 Å and 1 La at 2.55 Å", "O2": "1 Mo at 1.85 Å, 1 La at 2.44 Å and 1 Ca at 2.48 Å"}, "shortest_distances_of_other_pairs_Å": {"Ca–Mo": 3.76, "La–Mo": 3.76, "Ca–La": 3.93, "Mo–Mo": 3.93}, "lowest_mixture_of_other_formulas": [{"formula": "CaMoO4", "space_group": "I4_1/a", "share_of_atoms": 0.5, "formation_energy_eV_per_atom": -2.662, "structure_is_from": "the Materials Project"}, {"formula": "La2MoO6", "space_group": "I4_1/acd", "share_of_atoms": 0.375, "formation_energy_eV_per_atom": -3.151, "structure_is_from": "the Materials Project"}, {"formula": "MoO2", "space_group": "P4_2/mnm", "share_of_atoms": 0.125, "formation_energy_eV_per_atom": -2.052, "structure_is_from": "the Materials Project"}], "energy_above_that_mixture_meV_per_atom": 30}, "notes_on_the_results": {"notes": ["Through its 8 O, Ca shares edges with 4 La, and corners with 8 Mo. Through its 8 O, La shares edges with 4 Ca, and corners with 8 Mo. Through its 4 O, each Mo shares corners with 4 Ca and 4 La.", "Occupations of the d shells' natural orbitals, out of 1 for each spin, with U = 2.7 eV on Mo: Mo1, 0.41, 0.40 × 2, 0.39, 0.38 in both spins; Mo2, majority 0.96, 0.39, 0.37, 0.35 × 2 and minority 0.37, 0.34 × 2, 0.33, 0.25.", "The electrons with a U may settle in several states, and this is the lowest that a search found in this cell."]}, "run_times": {"relaxation_and_ground_state": ["The learned potential PET-MAD, first guess at the structure, which DFT may not use (12 atoms): 18 s on 4 vCPUs (AMD EPYC).", "r²SCAN+U single point, 8 runs: from 12 s (12 atoms, 128 k-points, light settings) to 84 s (12 atoms, 75 k-points, spin-polarised) on 4 vCPUs (AMD EPYC), summing to 4.2 min.", "r²SCAN+U single point, 4 runs (24 atoms, spin-polarised): from 14 s (64 k-points, light settings) to 44 s (128 k-points) on 16 vCPUs (AMD EPYC), summing to 1.8 min.", "r²SCAN+U search for the lowest filling of the orbitals, 2 runs (spin-polarised, light settings): 25 s (24 atoms, 12 k-points) and 3.0 min (12 atoms, 16 k-points) on 4 vCPUs (AMD EPYC).", "r²SCAN+U relaxation (12 atoms, 245 k-points, spin-polarised, 8 steps): 33 s on 16 vCPUs (AMD EPYC).", "r²SCAN+U single point with band energies, 2 runs (24 atoms, 128 k-points, spin-polarised): 44 s (bands at 14 k-points) and 87 s (bands at 115 k-points) on 16 vCPUs (AMD EPYC).", "Together these used 1.7 vCPU-hours."]}}